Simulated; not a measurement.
{"formula": "Mg2Co3Ge", "space_group": "R-3m", "property": "magnetocrystalline anisotropy and orbital moments", "method": {"name": "r²SCAN with spin–orbit coupling, in the projected form, by second variation, summed by tetrahedra, without the spins' canting", "program": "dft", "known_error": "On 20 ferromagnetic metals in our tests, given their measured structures and orders, it had the measured easy direction for 16 and the anisotropy constant within a factor of two for 10, but another order can reverse its sign. r²SCAN has no unique form for spins that can tilt. On 60 random magnets with small cells, in the DFT code but with smearing, older PAW data and coarser k-meshes, the spin–orbit part in its multicollinear form, which we trust less, differed from the projected form's by a median of 21%, and had the other sign for 6."}, "notes": ["The anisotropy is for 0 K, and includes the dipolar energy. We haven't tested the orbital moments against measurements.", "The remaining notes are on the crystal's structure and ground state.", "r²SCAN puts the magnetic metals Cr, Fe and Co too low in energy beside many of their compounds, so one that has been made can seem unstable, most of all where that element is among its competing phases.", "r²SCAN can give a metal moments that are too large, or that the real one lacks, and can choose the wrong order."], "caution": "The crystal's structure or ground state is in some doubt; see the notes after the results.", "structure": {"cell": {"a": 4.915, "c": 11.879}, "sites": [["Mg", "6c", 0, 0, 0.3788], ["Co", "9d", 0.5, 0, 0.5], ["Ge", "3a", 0, 0, 0]], "relaxed_in": "r²SCAN", "starting_structure": "a calculated one from the Alexandria database"}, "values": {"anisotropy_constant_MJ_per_m3": 1.3, "anisotropy_energy_meV_per_magnetic_atom": 0.22, "easy_axis": "c", "direction_is_clear_of_the_k_point_error": true, "orbital_moments_μB": {"spins along c": {"Co": 0.091}, "spins along a": {"Co": 0.066}}}, "ground_state": {"method": "r²SCAN", "program": "dft", "energy_above_hull_meV_per_atom": 53, "magnetic_order": "antiferromagnetic", "kind_of_order_is_decided_in_this_method": false}, "notes_on_the_results": {"notes": ["In the calculated order, spins are parallel out to 2.46 Å, and opposed in all of the Co–Co pairs at 4.21 Å and in none at 4.26 Å. The real crystal's pattern can be another.", "Spin–orbit coupling is added to the collinear state by second variation. In r²SCAN the spin moments within atomic spheres are Co ±1.64 μB.", "The easy axis is c. Spins at right angles to it, along a, cost 0.225 meV per magnetic atom more, so K = 1.30 MJ/m³, to within about 0.02 from the k-points and how they are summed.", "In meV per magnetic atom, the energy along a less that along c is made of +0.281 from spin–orbit coupling in second variation with smearing, −0.007 from removing the smearing and −0.049 from the dipolar fields between the atoms (without a sample's shape). Half the change in each element's spin–orbit energy is Mg −0.001, Co +0.306, Ge −0.025. That splits what two elements cause together equally between them, and would add up to the first part if second order were exact.", "Orbital moments are means over a site's atoms, projected on orthogonalised (Löwdin) atomic orbitals, in second variation, and positive where parallel to the atom's spin.", "The dipolar part is summed over the spin density of the run without spin–orbit coupling. It leaves out each atom's field on itself, taking an atom to be all the points that lie nearest to it.", "In its projected form, r²SCAN sees the spin density only along the direction that is being tested, so a tilt of the spins away from that direction has no exchange field. Symmetry lets the spins cant when they lie along some of these directions. The projected form leaves out the energy of that canting, which can exceed the whole anisotropy, and reverse its sign.", "The finest k-mesh has 2,048 points. The directions' energies are summed on it by tetrahedra, which have no smearing but converge more slowly with the k-mesh. The density, the spin and orbital moments and the elements' shares have a Gaussian smearing of 0.1 eV. The PAW data and the cutoff, of 561 eV, are the defaults of the DFT code.", "The remaining notes are on the crystal's structure and ground state.", "The magnetic order is undecided, since the lowest states are too close to rank with confidence."]}, "run_times": {"this_property": ["r²SCAN single point (12 atoms, 256 k-points, spin-polarised): 21 s on 4 vCPUs (Intel Xeon).", "NumPy and SciPy, dipolar sum over the spin density: 4 s on 4 vCPUs (Intel Xeon).", "r²SCAN single point with force-theorem magnetic anisotropy, continued from the converged state (12 atoms, 256 k-points, 2,048-point k-mesh for the non-self-consistent bands, spin-polarised): 3.4 min on 4 vCPUs (Intel Xeon).", "Together these used 15 vCPU-minutes."]}}